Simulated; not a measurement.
{"formula": "Tl2SrNb2O7", "space_group": "C2/m", "property": "band gap", "method": {"name": "HSE06, without phonons or spin–orbit coupling, but for the values that name the coupling", "program": "dft", "known_error": "In our tests on 25 oxides of early transition metals to which it gave 2 to 4 eV, HSE06 missed the measured gap, mostly an edge of absorption, by 0.4 eV on average, and was usually too wide."}, "notes": ["The change that spin–orbit coupling makes to the gap is from HSE06 made self-consistent with it.", "Coordinates of k are in the reciprocal axes of the conventional cell."], "structure": {"cell": {"a": 5.648, "b": 5.617, "c": 11.442, "beta": 100.63}, "sites": [["Tl", "4i", 0.1884, 0, 0.3945], ["Sr", "2a", 0, 0, 0], ["Nb", "4i", 0.4152, 0, 0.8145], ["O", "2b", 0, 0.5, 0], ["O", "4i", 0.3798, 0, 0.6497], ["O", "8j", 0.1907, 0.2523, 0.8325]], "relaxed_in": "r²SCAN+rVV10", "starting_structure": "a calculated one from the Alexandria database"}, "values": {"band_gap_eV": 2.47, "gap_type": "indirect", "valence_top_at": "zone-boundary point k = (0.5, 0.5, −0.5)", "conduction_bottom_at": "Γ", "least_direct_gap_eV": 3.38, "least_direct_gap_at": "zone-boundary point k = (0, 0, 0.5)", "band_gap_with_spin_orbit_eV": 2.46, "least_direct_gap_with_spin_orbit_eV": 3.38}, "ground_state": {"method": "r²SCAN+rVV10", "program": "dft", "energy_above_hull_meV_per_atom": 0, "band_gap_eV": 1.8, "band_gap_with_spin_orbit_eV": 1.79, "magnetic_order": "none"}, "run_times": {"this_property": ["HSE06 single point with band energies, 2 runs (12 atoms): 16 s (30 k-points, bands at 1 k-point) and 27 s (64 k-points, bands at 2 k-points) on 16 vCPUs (Intel Xeon).", "HSE06+SOC single point with band energies (12 atoms, 30 k-points, bands at 1 k-point): 44 s on 16 vCPUs (AMD EPYC).", "Together these used 23 vCPU-minutes."]}}